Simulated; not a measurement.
{"formula": "LaPd2In", "space_group": "P6_3/mmc", "property": "pair of antisites", "of": {"defect": "In and Pd on each other's sites", "charge": 0}, "method": {"name": "r²SCAN supercell, relaxed in a fixed cell", "program": "dft", "known_error": "It wasn't checked against measurement; in our tests larger cells changed it by up to 0.52 eV, and may change it by more where the two atoms aren't neighbours or leave their sites."}, "notes": ["Two nearby atoms of unlike elements, from among In, La and Pd, were exchanged in a supercell of 48 atoms that repeats every 9.3 Å, and all atoms were relaxed in the fixed cell."], "values": {"energy_to_exchange_two_nearby_atoms_eV": 1.25}, "structure": {"cell": {"a": 4.661, "c": 9.4}, "sites": [["La", "2c", "1/3", "2/3", 0.25], ["Pd", "4f", "1/3", "2/3", 0.5762], ["In", "2a", 0, 0, 0]], "relaxed_in": "r²SCAN", "starting_structure": "a measured one from the Crystallography Open Database"}, "ground_state": {"method": "r²SCAN", "program": "dft", "energy_above_hull_meV_per_atom": 0, "magnetic_order": "none"}, "notes_on_the_results": {"notes": ["The cheapest pair that stays exchanged is In–Pd (2.78 Å), whose exchange takes 1.25 eV.", "The mean distance to the atoms that were nearest to each site goes from 2.78 to 2.77 Å with Pd on In's site (5 Pd and 1 In) and from 2.94 to 3.02 Å with In on Pd's site (1 La, 4 Pd and 2 In, which end at 2.73 to 3.25 Å). Those atoms are each site's nearest before the swap, and needn't be so afterwards.", "A learned potential (PET-OMat) gave DFT its first guesses, and found no other low minimum by pushing the atoms around this pair, leaving aside any in which it goes back. Also relaxed: In–La (3.57 Å), 0.76 eV higher. That comparison is only on the relaxation's coarser k-points. La–Pd (3.15 Å) doesn't count, since on relaxing one of the two atoms goes back to its own site. A further pair was relaxed only with that potential, which puts La–Pd (3.07 Å) higher, though it can misrank them."]}, "run_times": {"this_property": ["The learned potential PET-OMat, relaxations of a supercell with an antisite pair (48 atoms, 4 defect positions): 40 s on 16 vCPUs (AMD EPYC).", "r²SCAN relaxation in a fixed cell, 4 runs (48 atoms, 18 k-points): from 66 s (4 steps) to 3.5 min (15 steps) on 16 vCPUs (AMD EPYC), summing to 6.8 min.", "r²SCAN single point, 7 runs (48 atoms): from 89 s (18 k-points, spin-polarised) to 5.7 min (150 k-points) on 16 vCPUs (AMD EPYC), summing to 16 min.", "r²SCAN single point, 2 runs (8 atoms): 8 s (108 k-points) and 90 s (900 k-points) on 4 vCPUs (AMD EPYC).", "Together these used 6.4 vCPU-hours.", "Its runs, timed or not, include those on the perfect crystal."]}}